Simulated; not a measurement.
{"formula": "TiPt5Zn2", "space_group": "I4/mmm", "property": "plasma frequency and Fermi velocity", "method": {"name": "r²SCAN", "program": "The DFT code and BoltzTraP2 26.3.1", "known_error": "In our tests on 28 metals, its plasma frequencies missed the measured ones by 13% in the median and were mostly too high, most of all in the magnets Fe and FeSn, at 1.7 and 2.6 times the measured."}, "notes": ["BoltzTraP2 interpolated the bands from 525 irreducible k-points. The sums over the Fermi surface are at 300 K, without spin–orbit coupling. The plasma frequency is Drude's, unscreened. All electrons are taken to have one mean free path λ, which isn't calculated. Correlations that make electrons heavier are left out."], "structure": {"cell": {"a": 3.963, "c": 14.925}, "sites": [["Ti", "2a", 0, 0, 0], ["Pt", "2b", 0, 0, 0.5], ["Pt", "8g", 0, 0.5, 0.1298], ["Zn", "4e", 0, 0, 0.2527]], "relaxed_in": "r²SCAN", "starting_structure": "a calculated one from the Alexandria database"}, "values": {"plasma_frequency_eV": 3.74, "rms_fermi_velocity_1e5_m_per_s": 3.91, "resistivity_times_mean_free_path_1e-16_ohm_m2": 15.0, "lowest_plasma_frequency_eV": 3.6, "highest_plasma_frequency_eV": 4.02, "resistivity_times_mean_free_path_along_best_axis_1e-16_ohm_m2": 14.8, "resistivity_times_mean_free_path_along_worst_axis_1e-16_ohm_m2": 15.1}, "ground_state": {"method": "r²SCAN", "program": "dft", "energy_above_hull_meV_per_atom": 30, "magnetic_order": "none"}, "notes_on_the_results": {"notes": ["The plasma frequency is 3.60 eV in the ab plane and 4.02 along c, with a root mean square of 3.74. On their own k-mesh, these sums have 0.51 states per eV and atom at the Fermi level.", "The resistivity times λ is 15.1 × 10⁻¹⁶ Ω m² in the ab plane and 14.8 along c, with a harmonic mean of 15.0."]}, "run_times": {"this_property": ["r²SCAN single point with band energies, 2 runs (8 atoms, 400 k-points): 12 s (bands at 87 k-points) and 19 s (bands at 161 k-points) on 4 vCPUs (AMD EPYC).", "r²SCAN single point with band energies, 3 runs (8 atoms, 400 k-points): from 12 s to 13 s (both of those: bands at 320 k-points) on 16 vCPUs (AMD EPYC), summing to 37 s.", "BoltzTraP2, band interpolation and Boltzmann transport, 3 runs (8 atoms): from 8 s (5 bands, 87 irreducible k-points) to 11 s (4 bands, 525 irreducible k-points) on 4 vCPUs (AMD EPYC), summing to 27 s.", "Together these used 14 vCPU-minutes."]}}